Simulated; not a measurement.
{"molecule": "GeMe2F", "what": "The cross section and rate for the ionisation of fluorodimethylgermanium by electrons, with its polarisability, in the gas", "formula": "C2H6FGe", "ligands": {"Me": "methyl"}, "about": "Each species is calculated as one molecule in vacuum, in its lowest form found. Molecules are chosen to fill series, and some have never been made.", "series": ["The ions of MMe2F, in the gas", "The ions of GeFX2, in the gas", "The ions of GeMe2X, in the gas", "The ions of GeMeₙF, in the gas", "The ions of GeMe₃₋ₙFₙ, in the gas", "The ions of GeMe2Fₙ, in the gas"], "method": {"structure": "The lowest form found of the neutral, a doublet, from starts that the learned potential OrbMol-v2 proposed. It was relaxed in ωB97X-D3(BJ), in PySCF.", "cross_section": "The binary-encounter-Bethe (BEB) model of Kim and Rudd (Phys. Rev. A 50, 3954), a formula with no fitted constant, on the binding and kinetic energies of Hartree–Fock orbitals from PySCF 2.15.1. Those are in def2-TZVP. The level with the largest share (96%) of the orbital that ωB97X-D3(BJ)'s ion lacks is moved to ωB97M-V's vertical ionisation energy, as is any that lies above that, and the others keep Hartree–Fock's energies, which are often too deep. The rates depend strongly on those levels, so they're rougher than the peak. It's the total over all the ions that a collision gives, but leaves out excitation followed by autoionisation. Orbitals of like energies are listed together. Atoms beyond Ne have that basis uncontracted, and SBKJC core potentials, after Huo and Kim (Chem. Phys. Lett. 319, 576). Ionisation from those cores is left out.", "on_G₀W₀'s_levels": "The same sum, on ωB97X-D3(BJ)'s orbitals in that basis, with their binding energies from PySCF's G₀W₀ (density-fitted, by analytic continuation), and with no level moved. Each estimates a band of the photoelectron spectrum, without spin–orbit coupling, though beyond about 20 eV a real band often breaks up into satellites. Levels that DFT puts deeper than 40 eV only keep DFT's energies, and are marked so. A level's make-up is Löwdin's, in the free atoms' orbitals. Each spin has levels of its own, which only roughly stand for the ion's multiplets.", "dipole_and_polarisability": "ωB97M-V without its VV10 term, in PySCF, with all electrons in x2c-TZVPPall and diffuse functions. The polarisability is the electronic part alone, from the dipole in small static fields."}, "checks_against_measurements": ["On 13 measured peak cross sections of main-group molecules (etchants, CO2 and halides of Si, Ga, Ge and Sn), BEB on Hartree–Fock's levels is off by a mean of 1.54 Å² (20.6%), and it misses the limits that were set beforehand (20% in values, 50% in their differences, and 85% of those with the right sign). Its mean signed error is -9.8%, and its largest is 3.71 Å². Its differences between related molecules are 38% off, and 10 of the 11 that are clearly not zero have the right sign. On those 13, BEB on G₀W₀'s levels is off by 22.7%, and misses the limits too. On 7 more (alcohols, oxides of nitrogen and C2H2), which are too few to judge, the two are off by 12.5% and 20.6%, or 16.1% and 19.5% with a rough value for SiMe4.", "The rates, and the cross sections away from the peak, aren't checked.", "On 240 measured photoelectron bands up to 20 eV, of 50 small closed-shell molecules with no metal (matched in order), G₀W₀ is off by a mean of 0.24 eV (1.6%) and at most 1.0 eV, which passes the limit of 3% that was set beforehand. On 58 measured first bands of closed shells, many with heavy atoms, G₀W₀ is off by a mean of 0.15 eV (1.3%) and at most 0.5 eV, which passes the limit of 3% that was set beforehand. Radicals' aren't checked.", "On 16 measured polarisabilities (of hydrides, halides, three metallocenes and OsO4), ωB97M-V is off by a mean of 0.31 Å³ (3.6%), which passes the limit of 6% that was set beforehand, as do its trends. It had no case like this one, so this counts as unchecked."], "vertical_ionisation_energy_eV": {"ωB97M-V": 8.13, "PBE0-D3(BJ)": 8.16, "r²SCAN-D4": 8.19, "B2GP-PLYP-D3(BJ)": 8.14, "CCSD(T)": 8.18}, "Hartree–Fock_orbitals_[binding_eV,kinetic_eV,electrons]": [[9.0, 22.5, 1, "moved to the ionisation energy"], [11.3, 29.1, 1], [12.0, 30.5, 1], [14.3, 41.1, 1], [14.9, 44.9, 1], [15.2, 31.6, 2], [15.3, 26.9, 2], [15.4, 37.5, 1], [15.7, 33.2, 1], [15.8, 25.5, 1], [16.0, 31.0, 1], [16.3, 70.1, 2], [16.6, 71.2, 2], [18.6, 53.7, 1], [19.4, 45.6, 1], [25.6, 33.2, 2], [26.3, 30.6, 2], [41.1, 103.3, 2], [305.5, 435.9, 4], [713.7, 1013.4, 2]], "BEB_cross_section_Å²": {"10 eV": 0.255, "12 eV": 0.545, "15 eV": 1.15, "20 eV": 3.14, "30 eV": 6.3, "50 eV": 9.01, "70 eV": 9.66, "100 eV": 9.5, "200 eV": 7.65, "500 eV": 4.55, "1000 eV": 2.77}, "its_peak": {"eV": 78, "Å²": 9.69}, "BEB_rate_coefficient_for_Maxwellian_electrons_m³_per_s": {"kT = 2 eV": {"value": 3.1e-16, "with_the_methods'_highest_and_lowest_ionisation_energies": [3e-16, 3.1e-16]}, "kT = 3 eV": {"value": 2e-15, "with_the_methods'_highest_and_lowest_ionisation_energies": [2e-15, 2e-15]}, "kT = 5 eV": {"value": 1.2e-14, "with_the_methods'_highest_and_lowest_ionisation_energies": [1.2e-14, 1.2e-14]}, "kT = 10 eV": {"value": 6.3e-14, "with_the_methods'_highest_and_lowest_ionisation_energies": [6.3e-14, 6.3e-14]}}, "on_G₀W₀'s_levels": {"G₀W₀_levels_[binding_eV,kinetic_eV,electrons,make-up]": [[8.4, 25.4, 1, "53% Ge 4p"], [10.9, 34.8, 1, "63% C 2p"], [11.3, 36.6, 1, "63% C 2p"], [13.3, 58.0, 1, "54% F 2p, 27% C 2p"], [13.8, 64.3, 2, "65% F 2p"], [13.9, 67.8, 2, "72% F 2p"], [14.1, 67.3, 1, "71% F 2p"], [14.5, 26.7, 2, "59% C 2p, 37% H 1s"], [14.8, 35.6, 2, "48% C 2p, 28% H 1s"], [15.0, 28.4, 4, "54% C 2p, 30% H 1s"], [16.9, 43.0, 1, "38% F 2p, 26% Ge 4s"], [17.4, 38.1, 1, "31% Ge 4s, 31% F 2p"], [22.6, 34.1, 2, "52% C 2s, 38% H 1s"], [23.2, 31.0, 2, "49% C 2s, 34% H 1s"], [35.0, 103.5, 2, "89% F 2s"], [279.5, 435.5, 4, "99% C 1s", "DFT's"], [672.2, 1012.9, 2, "100% F 1s", "DFT's"]], "BEB_cross_section_Å²": {"10 eV": 0.187, "12 eV": 0.5, "15 eV": 1.26, "20 eV": 3.68, "30 eV": 7.18, "50 eV": 10.1, "70 eV": 10.7, "100 eV": 10.5, "200 eV": 8.42, "500 eV": 4.99, "1000 eV": 3.04}, "its_peak": {"eV": 76, "Å²": 10.8}, "BEB_rate_coefficient_for_Maxwellian_electrons_m³_per_s": {"kT = 2 eV": 2.9e-16, "kT = 3 eV": 2.1e-15, "kT = 5 eV": 1.4e-14, "kT = 10 eV": 7.2e-14}, "agreement": "Its first level, at 8.40 eV, is 3% above ωB97M-V's vertical ionisation energy. Its peak is 11% above that on Hartree–Fock's levels, and its rate at kT = 3 eV is 4% above theirs."}, "in_ωB97M-V": {"dipole_moment_D": 2.67, "mean_polarisability_Å³": 8.9}, "atoms_in_ωB97X-D3(BJ)_Å": "Ge 0.000 0.000 0.000; C 0.813 -0.138 -1.776; H 0.842 0.862 -2.217; H 1.828 -0.527 -1.705; H 0.219 -0.796 -2.413; C -1.783 0.809 -0.038; H -1.703 1.790 -0.515; H -2.169 0.933 0.973; H -2.469 0.183 -0.611; F 0.997 1.186 0.845", "run_times": ["ωB97X-D3(BJ) relaxations of a neutral species, with its vibrations, and its single points in four functionals and with spin–orbit coupling, and its ions at that structure, its Hartree–Fock orbitals and its dipole in small fields, in PySCF (10 atoms): 564 s on 4 vCPUs (Intel Xeon).", "ωB97X-D3(BJ) single points of a neutral and its cation, with the neutral's Hartree–Fock orbitals and G0W0 levels, in PySCF (10 atoms): 70 s on 4 vCPUs (Intel Xeon)."]}